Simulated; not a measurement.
{"film": "CoAl", "face": "CoAl(110)", "precursor": "Co(EtCp)2", "co_reactants": ["AlH(CH3)2"], "abbreviations": {"EtCpH": "1-ethylcyclopentadiene, C7H10", "EtCp": "ethylcyclopentadienyl, C7H9"}, "about": "A calculated cycle of thermal atomic layer deposition (ALD), in growth on one face of the film itself, so it says nothing of nucleation on another material. Its values are calculated, and use a measurement only where they say so. The precursor and the process may never have been tried, and volatility wasn't calculated. * marks an adsorbed species, (g) a gas and (s) a solid. Formulas show which atoms are joined, and no multiple bonds.", "caveat": "In rev-vdW-DF2's tests of this slab with Cl, CO and an adatom, a finer k-mesh than the energies' moved an energy of adsorption by up to 0.02 eV (0.8%), a wider cell (where the site was the same) by 0.006 eV (0.3%), and more held layers by 0.04 eV (1.9%), where the percentages are of those energies' mean size. The clean slab has no moment in rev-vdW-DF2, but r²SCAN+rVV10 has a magnetic state that is 41 meV an atom lower, which isn't used.", "series": ["Thermal ALD on CoAl(110) with AlH(CH3)2, in which the metal's precursor changes", "Thermal ALD on CoAl(110) from Co(EtCp)2, in which the co-reactant changes", "Thermal ALD from Co(EtCp)2 and AlH(CH3)2, in which the film or its face changes"], "conditions": "Co(EtCp)2 at 10 Pa for 2 s, then AlH(CH3)2 at 100 Pa for 10 s, each followed by 5 s in vacuum. Single AlH(CH3)2 units are in equilibrium with larger molecules, which are taken to land as such units with no barrier.", "method": {"slab": "The slab was cut from the crystal at rev-vdW-DF2's lattice (a = 2.839 Å), and is 6.2 Å thick, with its lowest 50% of atoms held and Al and Co outermost. It's the face that NiAl and RhAl have lowest in rev-vdW-DF2, and its surface energy is 5% above that of CoAl's own lowest, (210), at the middle of the film's range of chemical potentials.", "dft": "Plane-wave PAW DFT in our DFT code. Each adsorbed fragment and each step was calculated alone on a slab about 11 to 14 Å wide. Learned potentials proposed poses and paths, and rev-vdW-DF2 gave the structures and the adsorbates' harmonic vibrations. r²SCAN+rVV10, optB88-vdW and RPBE are single points on those. optB88-vdW is close kin to rev-vdW-DF2, so their agreement shows little. RPBE has no dispersion, and can leave a molecule unbound on those structures, which acts as a false barrier to its landing, so its kinetics means little for bulky precursors. r²SCAN+rVV10 would make this slab a magnet, so for states with a moment it ran without spin, and rev-vdW-DF2's change with spin was added. ", "network": "The steps were listed by rule: the loss of each ligand, the scissions of small fragments, chosen transfers of H and of ligands, and the ways to volatile products. A step outside that list may be faster. A metal complex or silane that any of our cycles doses is taken only in the pose in which it lands, even where a step makes it on the face. Some have a form that is lower by 0.2 to about 2 eV, so such a step can be far too slow. A larger ligand breaks down only by the one or two routes that a rough search with the learned potential PET-MAD found easiest, and takes H in one order. That choice matters: for one Ru precursor, adding other cycles' carbon fragments cut the growth 7 to 600 times, and the precursor's own deposition thousands of times. The co-reactant by itself runs on all this cycle's steps, which depend on the precursor's ligands, so its own deposit, and whether growth counts as self-limited, can differ greatly between cycles on one face.", "rates": "Harmonic transition-state theory, on the adsorbates' own modes less a saddle's lowest, with those under 50 cm⁻¹ raised to that, and ideal gases with their full entropy. There's no tunnelling, and equivalent paths count once. Diffusion and a molecule's landing in its adsorbed state are assumed to have no barrier. An atom joins or leaves a solid, with no barrier, as a bare adatom. On a flat face a lone one usually lies well above the solid, so the last ligand may leave more easily at a real step or island. A metal atom can also do so with one of the face's O, as at a kink, and in a further run with one halogen. Either can give etching, which may or may not be real. Where DFT's layers of a compound film's own elements, or of Al or Zn, gather into islands, atoms also pass straight between those and the solids, which can speed etching as well as growth, though a step's values are a lone adatom's. Other atoms first have to leave theirs.", "simulation": "Our own mean-field rate equations, with 15 sites a nm² and nothing fitted to measurements, ran from the clean face for up to 100 cycles. Residues can go on building up for thousands, so even a growth that isn't marked as still changing may later fall, or stop. By-products never return, one with a metal, Si or B but no C or H leaves no faster than its vapour pressure in that functional allows (where it isn't also a reactant, and the calculated solids and 100 Pa of O2 can make it up; RPBE's is often many powers of ten above the others', and can give false etching), and the face keeps its structure. In a cycle, residues stay on top and block the face, and a solid that their chemical potentials favour is only noted. The precursor was also run by itself, on the steps that all its cycles on this face share, and once more with its metal's carbides, nitrides, oxides and phosphides free to grow and one atomic layer of the film within reach. Any carbon of its own can also become graphite, with no barrier, in a third such run, and in no other. In those three its own O, and its N except on a nitride, are crowded as its other fragments are. No other solid has a surface of its own, so the model can miss the growth of an oxide that ends a real window. The cycles ended sooner only where they repeated exactly, or were very slow to integrate. Any others are marked as still changing if their deposit varied by over 5% plus 0.005 atoms a nm² in the last 30, unless they swing. A swing's mean can depend on the time steps. The metal and each calculated compound of the film's two elements can grow, with no barrier to nucleation or to mixing, though a bare metal atom reaches a compound only through its pure solid, and one atomic layer of the earlier film can react in each cycle, or in the whole of a reactant's run by itself. Many windows rest on that depth. Bare foreign adatoms that are under 1e-20 a site name no solid, unless the face also holds islands of them, or bare carbon chains.", "crowding": "A fragment's binding weakens as in DFT's layers of it, or of one with the same two or more atoms other than H, and steeply beyond the densest, which a small cell can make too sharp for a large ligand. Any other, and NH3, is raised by the layer's spreading pressure times its van der Waals footprint, and if it's volatile by at most its binding. Any attraction in DFT's layers is left out, unless single atoms gather into islands. A gas with a calculated vapour pressure counts as volatile above 1e-4 Pa, a sharp switch that can itself start or stop the growth. Only this cycle's own layers lend their curves, so another cycle on this face may crowd the same fragment differently. A molecule that may lie on top of the layer takes almost no room, so one that evaporates slowly can pile up past a layer. A metal complex's saddle is raised as its reactants are, and any other by the mean of its two sides. There are no hydrogen bonds between unlike species, so NH3 and H2O are hindered too much. In 5678 of our rev-vdW-DF2 calculations of a fragment or a saddle in a layer of another, made after this rule was chosen, the mean rise was 0.52 eV, and 0.80 eV by this rule, whose mean error was 0.50 eV (77% of the rises' mean size). 40% of those layers were of O, CO, Cl or F, and 75% on pure metals. A full layer can jam, since a step's products need their whole size in it, which can give a false lack of growth. Growth can be very sensitive to those sizes: making one residue 7% smaller cut one cycle's a hundredfold, and giving fragments that differ only in H their own sizes, in place of one, moved some onsets by over 200 K, in several functionals alike. The model also assumes that H crowds only H, that bare metal atoms crowd only each other, that a co-reactant's own O, N, halogen, Si, B, Al or Zn species crowd only each other (but for O beside a halide or oxide precursor), and that all the rest crowd each other. In DFT's layers those groups do crowd each other. The assumption stands in for a real layer's defects and for reactions on top of it, so the groups' amounts can add up to more than a real face holds. One further run has a single group. Where a layer was calculated in two cells, and its lone fragment binds more strongly in the wider one than in the narrower, that gain is left out, as is any smaller repulsion."}, "checks_against_measurements": ["This model missed our pass mark against published processes (70% of each outcome right, and temperatures within 50 K, better than guessing their median and 75% in order). So did an earlier version, whose cases guided its changes. It ran at its own doses, on flat faces, and is fitted to no case, but wasn't built blind to any. Growth counted, self-limited or not, at any temperature that the paper tried, unless one foreign solid stayed favoured. The figures are rev-vdW-DF2's. Its new cases are too few for a pass. Of 6 processes that grew the metal, it grew it in 3, but all of those are just old cases with one more dose. In 6 that grew an oxide or a nitride, it grew no metal, but nothing else either. For 7 precursors, its temperatures of decomposition were a mean 219 K from the published ones (42% of the absolute temperature; +162 K with its sign), or 120 K (23%; +40 K) if their carbon can become graphite, against 85 K for guessing their median. Many of the published ones are only upper bounds, and one is disputed. On the old cases, which are no test of the changes, it grew the metal in 19 of the 24 that did (RPBE in 4, and rev-vdW-DF2 in 2 if every adsorbate crowds every other), and wrongly in 3 of the 11 that didn't. It was off by 78 K (16%; +58 K) in 18 lowest reported temperatures of growth, against 47 K for guessing, and by 267 K (50%; +255 K) in 8 of decomposition, or 126 K (24%; +37 K) with graphite, against 86 K. Temperatures outside 50 to 650 °C count as those ends, and without graphite 9 of the 15 precursors didn't decompose below 650 °C. Most of the processes that grew the metal burn the ligands of Ru, Rh or Ir, and none confirms the model's growth from a chloride, or of a silicide or an aluminide.", "Against the tabulated enthalpies of 26 whole reactions of 12 precursors (halides, carbonyls and RuO₄), for each molecule of precursor, the mean absolute error was 1.57 eV (47% of the mean size) in rev-vdW-DF2, 1.59 (47%) in r²SCAN+rVV10, 1.94 (57%) in optB88-vdW and 1.76 (52%) in RPBE. Every one was too far uphill in every method, so the methods' spread doesn't show this error. VASP repeated three of them in all but RPBE, and was a further 0.05 to 0.36 eV uphill (2% to 13% of the error). In rev-vdW-DF2, 93 differences between them of over 0.3 eV (5.1 on average) were 15% off, and 95% had the right sign. So rev-vdW-DF2 missed our pass mark (0.5 eV and 15%). For 3 that burn two precursors' ligands, the mean absolute error was 5.53 eV (8.9% of the mean size) in rev-vdW-DF2, 4.46 (7.1%) in r²SCAN+rVV10, 5.67 (9.1%) in optB88-vdW and 4.88 (7.8%) in RPBE. So rev-vdW-DF2 missed our pass mark (the same).", "Against 15 barriers of small molecules on Ru, Rh, Ir and NiAl, derived from measurements (three are those of functionals that match molecular beams, one of them RPBE), the mean absolute error was 0.41 eV (46% of the mean size) in rev-vdW-DF2, 0.50 (55%) in r²SCAN+rVV10, 0.35 (39%) in optB88-vdW and 0.16 (18%) in RPBE. On average rev-vdW-DF2 put the 7 from the gas 0.56 eV (77%) too low, the 5 splittings on the surface 0.29 eV (31%) too low and the 3 recombinations 0.28 eV (22%) too high. In rev-vdW-DF2, 29 differences between them of over 0.2 eV (0.87 on average) were 58% off, and 86% had the right sign. So rev-vdW-DF2 missed our pass mark (0.2 eV and 25%, with differences under 50% off and 85% right in sign). RPBE met it. Trends between faces are barely tested. No measured case had a halogen, a precursor or a large ligand, or was on Mo or a silicide.", "Against 9 binding energies of H, O and small molecules on Ru, Rh and Ir, derived from measurements, the mean absolute error was 0.33 eV (29% of the mean size) in rev-vdW-DF2, 0.49 (43%) in r²SCAN+rVV10, 0.33 (29%) in optB88-vdW and 0.29 (25%) in RPBE. In rev-vdW-DF2, all of them were too strong. RPBE's error is mostly that of NH₃ and two alkanes, which it binds too weakly or not at all. In rev-vdW-DF2, 7 differences between them of over 0.2 eV (0.61 on average) were 25% off, and 100% had the right sign. So rev-vdW-DF2 missed our pass mark (0.2 eV and 25%, with differences under 50% off and 85% right in sign). Trends between faces are barely tested. No measured case had a halogen, a precursor or a large ligand, or was on Mo or a compound."], "this_network": {"fragments": 56, "steps": {"with a saddle": 67, "with no saddle on their lowest proposed path": 7, "with an estimated top": 2}, "layers": 10}, "how_steps_are_given": "Each functional's list is the reaction energy and the barrier (electronic, in eV), and log10 of the rate constant per second at 200, 300 and 400 °C. All are for the bare face, and count from reactants that lie apart, so crowding changes them. A rate is the constant times each reactant's coverage, and a landing's is for one site at its dose's pressure. The bonds and the prefactor are rev-vdW-DF2's, and the prefactor goes with the electronic barrier at 300 °C. The lists of fastest steps rank only scissions, chosen transfers and desorption, and not additions or most other reverse steps, which may be faster.", "cycle": {"simulation": "rev-vdW-DF2's at 400 °C", "outcome": "no growth of CoAl, with solid C favoured", "route": "A closed route for one unit of film, which doesn't run at any useful rate. It's pieced together from the commonest steps in any of that simulation's cycles, with a preference for taking up a co-reactant and for ordinary by-products.", "net": {"reaction": "Co(EtCp)2(g) + AlH(CH3)2(g) → CoAl(s) + 2 cyclo[C(CHCH3)CHCHCHCH](g) + 1/2 H2(g) + 2 CH4(g)", "electronic energy, and free energy at 200, 300 and 400 °C with each gas at 1 bar, in eV": {"rev-vdW-DF2": [-0.98, -2.5, -2.8, -3.09], "r²SCAN+rVV10": [-0.65, -2.17, -2.47, -2.76], "optB88-vdW": [-0.89, -2.41, -2.71, -3.0], "RPBE": [-1.43, -2.95, -3.24, -3.54]}, "agreement": "The functionals agree on the sign at 300 °C, where they differ by up to 0.77 eV, or 27% of its mean size.", "by_other_methods": {"about": "Enthalpy at 298 K, partly from measurement. The gases and the solid's free atoms are in each method, in Gaussians, with rev-vdW-DF2's vibrations. The atoms condense by their elements' measured enthalpies of sublimation (CRC Handbook, 2000), and a compound forms from its elements in rev-vdW-DF2. It has no spin–orbit coupling, whose lowering of a heavy atom would put deposition further downhill. No rate or simulation uses it. Against the tabulated enthalpies of 12 reductions of gaseous halides and oxides by H₂, the mean absolute error was 0.46 eV (20% of the mean size) in ωB97M-V, 0.55 (23%) in ωB97M(2) and 0.35 (15%) in CCSD(T). So ωB97M-V missed our pass mark (0.5 eV and 15%). On the 26 reactions by which the slabs' methods were checked, the mean absolute error was 0.72 eV (21% of the mean size) in ωB97M-V, 0.85 (25%) in ωB97M(2) and 0.32 (9.4%) in CCSD(T). On the 3 that burn ligands, the mean absolute error was 1.68 eV (2.7% of the mean size) in ωB97M-V, 1.68 (2.7%) in ωB97M(2) and 0.32 (2.1%) in CCSD(T) (on the 1 that gave a value). No scored case had Rh or Ir. The double hybrid ωB97M(2) can break down on Ni and Co complexes: it gives 4.0 eV for Ni(CO)4 → Ni + 4 CO, over twice CCSD(T)'s 1.9. No scored case had Co.", "enthalpy_at_25_°C_eV": {"ωB97M-V": -1.1, "ωB97M(2)": 0.58}}}, "doses": [{"dose": "Co(EtCp)2", "sum": "1/7 Co2Al9(s) + Co(EtCp)2(g) + 11 CCHCHCC* → 9/7 CoAl(s) + 2 cyclo[C(CC)CCHCHCH]* + 11 CCHCHCHC* + 1/2 H2(g)", "steps": [{"step": "Co(EtCp)2(g) → Co(EtCp)2*", "rev-vdW-DF2": [-1.73, 0.0, 3.7, 3.7, 3.6], "r²SCAN+rVV10": [-1.8, 0.0, 3.7, 3.7, 3.6], "optB88-vdW": [-1.65, 0.0, 3.7, 3.7, 3.6], "RPBE": [0.12, 0.12, -4.4, -4.1, -3.8]}, {"step": "Co(EtCp)2* → Co(cyclo[C(CHCH3)CHCHCHCH])(EtCp)* + H*", "rev-vdW-DF2": [-0.79, 0.62, 7.2, 8.3, 9.0], "r²SCAN+rVV10": [-0.93, 0.66, 6.8, 7.9, 8.7], "optB88-vdW": [-0.49, 0.67, 6.7, 7.9, 8.7], "RPBE": [0.36, 0.77, 5.7, 7.0, 7.9], "bonds_at_the_saddle": "C–H 1.44 Å", "log10_prefactor": 13.8}, {"step": "Co(cyclo[C(CHCH3)CHCHCHCH])(EtCp)* → Co(EtCp)* + cyclo[C(CHCH3)CHCHCHCH]*", "note": "Its lowest proposed path had no saddle. Any further barrier is the height of a pose on that path over the lowest one.", "rev-vdW-DF2": [-1.03, 0.18, 10.9, 11.3, 11.7], "r²SCAN+rVV10": [-1.05, 11.2, 11.6, 11.9], "optB88-vdW": [-1.26, 0.08, 12.0, 12.2, 12.4], "RPBE": [-1.84, 0.0, 13.0, 13.1, 13.1], "log10_prefactor": 12.9}, {"step": "Co(EtCp)* → Co(cyclo[C(CHCH3)CHCHCHCH])* + H*", "rev-vdW-DF2": [-0.25, 0.68, 7.2, 8.2, 8.9], "r²SCAN+rVV10": [0.74, 6.5, 7.6, 8.4], "optB88-vdW": [0.0, 0.72, 6.8, 7.8, 8.6], "RPBE": [0.31, 0.89, 5.0, 6.3, 7.3], "bonds_at_the_saddle": "C–H 1.75 Å", "log10_prefactor": 14.1}, {"step": "Co(cyclo[C(CHCH3)CHCHCHCH])* → Co* + cyclo[C(CHCH3)CHCHCHCH]*", "rev-vdW-DF2": [0.5, 0.93, 3.3, 5.0, 6.2], "r²SCAN+rVV10": [-0.1, 2.2, 3.8], "optB88-vdW": [0.44, 0.88, 3.9, 5.5, 6.6], "RPBE": [1.03, 2.3, 4.2, 5.5], "bonds_at_the_saddle": "Co–C 2.36 Å", "log10_prefactor": 13.2}, {"step": "cyclo[C(CHCH3)CHCHCHCH]* → cyclo[C(CHCH2)CHCHCHCH]* + H*", "times": "2", "rev-vdW-DF2": [-0.58, 0.26, 10.9, 11.1, 11.3], "r²SCAN+rVV10": [-0.69, 0.18, 11.7, 11.8, 11.9], "optB88-vdW": [0.41, 9.3, 9.8, 10.2], "RPBE": [-0.26, 0.55, 7.8, 8.5, 9.1], "bonds_at_the_saddle": "C–H 1.43 Å", "log10_prefactor": 13.4}, {"step": "cyclo[C(CHCH2)CHCHCHCH]* → cyclo[C(CHCH)CHCHCHCH]* + H*", "times": "2", "rev-vdW-DF2": [-0.23, 0.35, 11.1, 11.5, 11.8], "r²SCAN+rVV10": [-0.23, 0.35, 11.0, 11.4, 11.7], "optB88-vdW": [-0.13, 0.47, 9.7, 10.4, 10.8], "RPBE": [9.9, 10.5, 10.9], "bonds_at_the_saddle": "C–H 1.68 Å", "log10_prefactor": 14.5}, {"step": "cyclo[C(CHCH)CHCHCHCH]* → cyclo[C(CCH)CHCHCHCH]* + H*", "times": "2", "rev-vdW-DF2": [-0.34, 0.7, 6.9, 8.0, 8.8], "r²SCAN+rVV10": [-0.56, 0.59, 8.1, 9.0, 9.6], "optB88-vdW": [-0.25, 0.78, 6.0, 7.2, 8.1], "RPBE": [-0.24, 0.8, 5.8, 7.1, 8.0], "bonds_at_the_saddle": "C–H 1.54 Å", "log10_prefactor": 14.1}, {"step": "cyclo[C(CCH)CHCHCHCH]* → cyclo[C(CCH)CCHCHCH]* + H*", "times": "2", "rev-vdW-DF2": [0.04, 0.67, 7.5, 8.6, 9.4], "r²SCAN+rVV10": [0.1, 0.78, 6.4, 7.7, 8.6], "optB88-vdW": [-0.01, 0.63, 8.0, 9.0, 9.7], "RPBE": [-0.07, 0.57, 8.6, 9.5, 10.1], "bonds_at_the_saddle": "C–H 1.68 Å", "log10_prefactor": 14.5}, {"step": "cyclo[C(CCH)CCHCHCH]* → cyclo[C(CC)CCHCHCH]* + H*", "times": "2", "rev-vdW-DF2": [0.17, 1.06, 3.4, 5.2, 6.5], "r²SCAN+rVV10": [0.13, 1.08, 3.2, 5.0, 6.3], "optB88-vdW": [0.18, 1.08, 3.2, 5.0, 6.3], "RPBE": [0.23, 1.13, 2.7, 4.6, 6.0], "bonds_at_the_saddle": "C–H 1.56 Å", "log10_prefactor": 14.5}, {"step": "CCHCHCC* + H* → CCHCHCHC*", "times": "11", "rev-vdW-DF2": [-0.36, 1.47, -3.0, -0.3, 1.6], "r²SCAN+rVV10": [-0.25, 1.53, -3.7, -0.9, 1.1], "optB88-vdW": [-0.44, 1.49, -3.2, -0.5, 1.4], "RPBE": [-0.56, 1.52, -3.5, -0.7, 1.2], "bonds_at_the_saddle": "C–H 1.55 Å", "log10_prefactor": 12.6}, {"step": "1/4 Co2Al9(s) → 1/4 Co2Al5(s) + Al*", "times": "4/7", "reaction_energy_eV": {"rev-vdW-DF2": -0.45, "r²SCAN+rVV10": -0.48, "RPBE": -0.25}}, {"step": "1/3 Co2Al5(s) → 2/3 CoAl(s) + Al*", "times": "3/7", "reaction_energy_eV": {"rev-vdW-DF2": -0.29, "r²SCAN+rVV10": -0.3, "optB88-vdW": -0.31, "RPBE": -0.08}}, {"step": "2 H* → H2*, with no saddle by assumption", "times": "1/2", "note": "Many starts of H2* fell apart as they relaxed on the learned potential PET-MAD, so the simulation lets it split and rejoin with no saddle, beside any path that has one. DFT didn't test that.", "reaction_energy_eV": {"rev-vdW-DF2": 1.43, "r²SCAN+rVV10": 1.67, "optB88-vdW": 1.3, "RPBE": 1.2}}, {"step": "H2* → H2(g)", "times": "1/2", "rev-vdW-DF2": [0.04, 0.04, 11.6, 11.5, 11.4], "r²SCAN+rVV10": [0.04, 0.04, 11.7, 11.6, 11.5], "optB88-vdW": [0.05, 0.05, 11.5, 11.4, 11.3], "RPBE": [0.0, 0.0, 12.1, 11.9, 11.8], "log10_prefactor": 11.9}, {"step": "Co* → Co(s)", "note": "r²SCAN+rVV10's energy is left out, since the adatom's borrowed change with spin wouldn't cancel against the solid's own. That functional's simulation still uses it.", "reaction_energy_eV": {"rev-vdW-DF2": -0.96, "optB88-vdW": -0.91, "RPBE": -0.7}}, {"step": "Co(s) + Al* → CoAl(s)", "reaction_energy_eV": {"rev-vdW-DF2": -0.65, "r²SCAN+rVV10": -0.53, "optB88-vdW": -0.62, "RPBE": -0.77}}]}, {"dose": "AlH(CH3)2", "sum": "2/7 CoAl(s) + AlH(CH3)2(g) + 2 cyclo[C(CC)CCHCHCH]* + 11 CCHCHCHC* → 1/7 Co2Al9(s) + 2 cyclo[C(CHCH3)CHCHCHCH](g) + 11 CCHCHCC* + 2 CH4(g)", "steps": [{"step": "AlH(CH3)2(g) → AlH(CH3)2*", "rev-vdW-DF2": [-2.56, 0.0, 3.7, 4.8, 4.9], "r²SCAN+rVV10": [-2.85, 0.0, 2.7, 4.1, 4.8], "optB88-vdW": [-2.49, 0.0, 3.6, 4.7, 4.9], "RPBE": [-1.82, 0.0, 4.6, 5.0, 4.9]}, {"step": "AlH(CH3)2* → AlH(CH3)* + CH3*", "note": "Its lowest proposed path had no saddle. Any further barrier is the height of a pose on that path over the lowest one.", "rev-vdW-DF2": [-0.62, 0.0, 13.0, 13.1, 13.0], "r²SCAN+rVV10": [-0.85, 0.0, 13.0, 13.1, 13.1], "optB88-vdW": [-0.47, 0.0, 12.2, 12.2, 12.2], "RPBE": [-0.44, 0.06, 11.5, 11.6, 11.7], "log10_prefactor": 13.1}, {"step": "CCHCHCHC* → CCHCHCC* + H*", "times": "11", "rev-vdW-DF2": [0.36, 1.83, -4.7, -1.6, 0.6], "r²SCAN+rVV10": [0.25, 1.78, -4.2, -1.1, 1.0], "optB88-vdW": [0.44, 1.93, -5.7, -2.4, -0.1], "RPBE": [0.56, 2.08, -7.3, -3.7, -1.2], "bonds_at_the_saddle": "C–H 1.55 Å", "log10_prefactor": 14.5}, {"step": "AlH(CH3)* → Al(CH3)* + H*", "rev-vdW-DF2": [-0.12, 0.02, 13.0, 13.1, 13.1], "r²SCAN+rVV10": [-0.09, 0.04, 13.0, 13.1, 13.1], "optB88-vdW": [-0.1, 0.03, 13.0, 13.1, 13.1], "RPBE": [-0.11, 0.03, 13.0, 13.1, 13.1], "bonds_at_the_saddle": "Al–H 2.30 Å", "log10_prefactor": 13.3}, {"step": "cyclo[C(CC)CCHCHCH]* + H* → cyclo[C(CCH)CCHCHCH]*", "times": "2", "rev-vdW-DF2": [-0.17, 0.89, 3.6, 5.3, 6.5], "r²SCAN+rVV10": [-0.13, 0.95, 3.0, 4.8, 6.0], "optB88-vdW": [-0.18, 0.91, 3.5, 5.2, 6.4], "RPBE": [-0.23, 0.89, 3.6, 5.3, 6.5], "bonds_at_the_saddle": "C–H 1.56 Å", "log10_prefactor": 13.1}, {"step": "cyclo[C(CCH)CCHCHCH]* + H* → cyclo[C(CCH)CHCHCHCH]*", "times": "2", "rev-vdW-DF2": [-0.04, 0.63, 6.3, 7.5, 8.3], "r²SCAN+rVV10": [-0.1, 0.67, 5.8, 7.1, 8.0], "optB88-vdW": [0.01, 0.64, 6.2, 7.4, 8.2], "RPBE": [0.07, 0.64, 6.1, 7.4, 8.2], "bonds_at_the_saddle": "C–H 1.68 Å", "log10_prefactor": 13.0}, {"step": "cyclo[C(CCH)CHCHCHCH]* + H* → cyclo[C(CHCH)CHCHCHCH]*", "times": "2", "rev-vdW-DF2": [0.34, 1.03, 1.5, 3.5, 4.8], "r²SCAN+rVV10": [0.56, 1.14, 0.3, 2.5, 4.0], "optB88-vdW": [0.25, 1.03, 1.5, 3.5, 4.8], "RPBE": [0.24, 1.04, 1.4, 3.4, 4.8], "bonds_at_the_saddle": "C–H 1.54 Å", "log10_prefactor": 12.5}, {"step": "cyclo[C(CHCH)CHCHCHCH]* + H* → cyclo[C(CHCH2)CHCHCHCH]*", "times": "2", "rev-vdW-DF2": [0.23, 0.58, 6.9, 8.0, 8.8], "r²SCAN+rVV10": [0.23, 0.58, 6.9, 8.1, 8.9], "optB88-vdW": [0.13, 0.61, 6.7, 7.8, 8.7], "RPBE": [0.61, 6.6, 7.8, 8.6], "bonds_at_the_saddle": "C–H 1.68 Å", "log10_prefactor": 13.2}, {"step": "cyclo[C(CHCH2)CHCHCHCH]* + H* → cyclo[C(CHCH3)CHCHCHCH]*", "times": "2", "rev-vdW-DF2": [0.58, 0.84, 4.0, 5.6, 6.7], "r²SCAN+rVV10": [0.69, 0.88, 3.6, 5.2, 6.4], "optB88-vdW": [0.87, 3.7, 5.3, 6.5], "RPBE": [0.26, 0.82, 4.2, 5.8, 6.9], "bonds_at_the_saddle": "C–H 1.43 Å", "log10_prefactor": 12.9}, {"step": "cyclo[C(CHCH3)CHCHCHCH]* → cyclo[C(CHCH3)CHCHCHCH](g)", "times": "2", "rev-vdW-DF2": [2.4, 2.4, -6.6, -2.2, 0.8], "r²SCAN+rVV10": [2.82, 2.82, -11.0, -5.9, -2.3], "optB88-vdW": [2.23, 2.23, -4.7, -0.7, 2.1], "RPBE": [0.79, 0.79, 10.6, 11.9, 12.9], "log10_prefactor": 18.9}, {"step": "Al(CH3)* → Al* + CH3*", "rev-vdW-DF2": [0.53, 1.29, -1.5, 0.8, 2.4], "r²SCAN+rVV10": [0.5, 1.38, -2.5, 0.0, 1.7], "optB88-vdW": [0.64, 1.37, -2.4, 0.1, 1.8], "RPBE": [0.96, 1.66, -5.5, -2.5, -0.4], "bonds_at_the_saddle": "Al–C 2.38 Å", "log10_prefactor": 12.1}, {"step": "CH3* + H* → CH4*", "times": "2", "rev-vdW-DF2": [1.06, 2.0, 4.1, 5.6], "r²SCAN+rVV10": [0.7, 1.21, 0.3, 2.7, 4.4], "optB88-vdW": [0.29, 1.0, 2.6, 4.6, 6.0], "RPBE": [-0.03, 0.9, 3.7, 5.5, 6.7], "bonds_at_the_saddle": "C–H 1.51 Å", "log10_prefactor": 13.4}, {"step": "CH4* → CH4(g)", "times": "2", "rev-vdW-DF2": [0.12, 0.12, 11.6, 11.6, 11.6], "r²SCAN+rVV10": [0.13, 0.13, 11.5, 11.5, 11.5], "optB88-vdW": [11.2, 11.3, 11.3], "RPBE": [-0.05, 0.0, 13.0, 13.1, 12.8], "log10_prefactor": 12.6}, {"step": "2/7 CoAl(s) + Al* → 1/7 Co2Al9(s)", "reaction_energy_eV": {"rev-vdW-DF2": 0.38, "r²SCAN+rVV10": 0.4, "optB88-vdW": 0.4, "RPBE": 0.17}}]}]}, "competing_reactions": {"fastest_steps_of_each_reactant_and_ligand": {"Co(EtCp)2*": [{"step": "Co(EtCp)2* → Co(cyclo[C(CHCH3)CHCHCHCH])(EtCp)* + H*", "values": "as above"}, {"step": "Co(EtCp)2* → Co(EtCp)2(g)", "rev-vdW-DF2": [1.73, 1.73, 1.4, 4.5, 6.7], "r²SCAN+rVV10": [1.8, 1.8, 0.6, 3.9, 6.2], "optB88-vdW": [1.65, 1.65, 2.2, 5.2, 7.3], "RPBE": [-0.12, 0.0, 13.0, 13.1, 13.1], "log10_prefactor": 19.8}, {"step": "Co(EtCp)2* → Co(EtCp)* + (EtCp)*", "note": "Its top is the highest of several saddles.", "rev-vdW-DF2": [-1.36, 1.4, 3.4, 4.8], "r²SCAN+rVV10": [-1.32, 1.32, -0.3, 2.0, 3.7], "optB88-vdW": [-1.38, 1.13, 1.8, 3.7, 5.1], "RPBE": [-1.24, 1.05, 2.5, 4.4, 5.7], "bonds_at_the_saddle": "Co–C 2.04 Å", "log10_prefactor": 13.6}], "AlH(CH3)2*": [{"step": "AlH(CH3)2* → Al(CH3)2* + H*", "rev-vdW-DF2": [-0.03, 0.03, 13.0, 13.1, 13.1], "r²SCAN+rVV10": [0.01, 0.04, 13.0, 13.1, 13.1], "optB88-vdW": [-0.01, 0.04, 13.0, 13.1, 13.1], "RPBE": [-0.04, 0.02, 13.0, 13.1, 13.1], "bonds_at_the_saddle": "Al–H 2.33 Å", "log10_prefactor": 13.3}, {"step": "AlH(CH3)2* → AlH(CH3)* + CH3*", "values": "as above"}, {"step": "AlH(CH3)2* → AlH(CH3)2(g)", "rev-vdW-DF2": [2.56, 2.56, -9.7, -5.1, -1.9], "r²SCAN+rVV10": [2.85, 2.85, -12.9, -7.7, -4.2], "optB88-vdW": [2.49, 2.49, -9.0, -4.5, -1.4], "RPBE": [1.82, 1.82, -1.8, 1.4, 3.6], "log10_prefactor": 17.3}], "(EtCp)*": [{"step": "(EtCp)* → cyclo[C(CHCH3)CHCHCHCH]* + H*", "rev-vdW-DF2": [0.25, 11.1, 11.3, 11.5], "r²SCAN+rVV10": [-0.66, 12.2, 12.2, 12.2], "optB88-vdW": [-0.36, 0.34, 10.2, 10.6, 10.8], "RPBE": [-0.24, 0.49, 8.6, 9.2, 9.7], "bonds_at_the_saddle": "C–H 1.46 Å", "log10_prefactor": 13.5}], "CH3*": [{"step": "CH3* → CH2* + H*", "rev-vdW-DF2": [-0.11, 0.39, 9.9, 10.5, 10.9], "r²SCAN+rVV10": [-0.19, 0.43, 9.5, 10.2, 10.6], "optB88-vdW": [-0.01, 0.43, 9.4, 10.1, 10.6], "RPBE": [-0.02, 0.44, 9.4, 10.1, 10.5], "bonds_at_the_saddle": "C–H 1.72 Å", "log10_prefactor": 13.9}, {"step": "CH3* → CH3(g)", "rev-vdW-DF2": [2.3, 2.3, -7.2, -3.0, -0.2], "r²SCAN+rVV10": [2.32, 2.32, -7.3, -3.2, -0.3], "optB88-vdW": [2.18, 2.18, -5.8, -1.9, 0.8], "RPBE": [1.69, 1.69, -0.7, 2.3, 4.4], "log10_prefactor": 17.2}]}, "the_precursor_alone": {"about": "One dose and purge of the precursor on the clean face at 400 °C, in rev-vdW-DF2's simulation.", "gases_given_off_less_taken_up_per_nm2": {"H2(g)": 9.9, "Co(EtCp)2(g)": -1.6}, "left_on_each_nm2": {"CCHCHCC*": 2.3, "CCHCC*": 1.6, "CCHCHCHC*": 0.94, "Co*": 0.28}, "one_of_its_routes": "Co(EtCp)2(g) → Co(s) + 2 CCHCHCHC* + CCHCC* + 11/2 H2(g)", "steps": [{"step": "Co(EtCp)2(g) → Co(EtCp)2*", "values": "as above"}, {"step": "Co(EtCp)2* → Co(cyclo[C(CHCH3)CHCHCHCH])(EtCp)* + H*", "values": "as above"}, {"step": "Co(cyclo[C(CHCH3)CHCHCHCH])(EtCp)* → Co(EtCp)* + cyclo[C(CHCH3)CHCHCHCH]*", "values": "as above"}, {"step": "Co(EtCp)* → Co(cyclo[C(CHCH3)CHCHCHCH])* + H*", "values": "as above"}, {"step": "Co(cyclo[C(CHCH3)CHCHCHCH])* → Co* + cyclo[C(CHCH3)CHCHCHCH]*", "values": "as above"}, {"step": "cyclo[C(CHCH3)CHCHCHCH]* → cyclo[C(CHCH2)CHCHCHCH]* + H*", "times": "2", "values": "as above"}, {"step": "cyclo[C(CHCH2)CHCHCHCH]* → cyclo[C(CHCH)CHCHCHCH]* + H*", "times": "2", "values": "as above"}, {"step": "cyclo[C(CHCH)CHCHCHCH]* → cyclo[C(CCH)CHCHCHCH]* + H*", "times": "2", "values": "as above"}, {"step": "cyclo[C(CCH)CHCHCHCH]* → cyclo[C(CCH)CCHCHCH]* + H*", "times": "2", "values": "as above"}, {"step": "cyclo[C(CCH)CCHCHCH]* → cyclo[C(CC)CCHCHCH]* + H*", "times": "2", "values": "as above"}, {"step": "cyclo[C(CC)CCHCHCH]* → CCHCHCHCCC*", "times": "2", "rev-vdW-DF2": [0.21, 0.87, 4.8, 6.4, 7.5], "r²SCAN+rVV10": [0.2, 0.93, 4.2, 5.9, 7.0], "optB88-vdW": [0.2, 0.84, 5.0, 6.6, 7.6], "RPBE": [0.2, 0.81, 5.4, 6.8, 7.9], "bonds_at_the_saddle": "C–C 2.18 Å", "log10_prefactor": 14.0}, {"step": "CCHCHCHCCC* → CCHCHCHC* + C2*", "times": "2", "rev-vdW-DF2": [-0.69, 0.33, 9.8, 10.3, 10.7], "r²SCAN+rVV10": [-0.68, 0.27, 10.3, 10.8, 11.1], "optB88-vdW": [-0.75, 0.34, 9.6, 10.2, 10.6], "RPBE": [-0.79, 0.36, 9.4, 10.0, 10.5], "bonds_at_the_saddle": "C–C 1.86 Å", "log10_prefactor": 13.2}, {"step": "C2* + H* → CHC*", "rev-vdW-DF2": [-0.28, 1.02, 2.3, 4.2, 5.5], "r²SCAN+rVV10": [-0.32, 1.02, 2.3, 4.2, 5.5], "optB88-vdW": [-0.27, 1.06, 1.8, 3.8, 5.2], "RPBE": [-0.35, 0.99, 2.5, 4.4, 5.7], "bonds_at_the_saddle": "C–H 1.62 Å", "log10_prefactor": 13.1}, {"step": "CHC* + C2* → CCHCC*", "rev-vdW-DF2": [-0.45, 0.74, 4.9, 6.3, 7.3], "r²SCAN+rVV10": [-0.42, 0.66, 5.7, 6.9, 7.8], "optB88-vdW": [-0.37, 0.85, 3.7, 5.3, 6.4], "RPBE": [-0.64, 0.68, 5.6, 6.8, 7.7], "bonds_at_the_saddle": "C–C 2.13 Å", "log10_prefactor": 12.8}, {"step": "2 H* → H2*, with no saddle by assumption", "times": "11/2", "values": "as above"}, {"step": "H2* → H2(g)", "times": "11/2", "values": "as above"}, {"step": "Co* → Co(s)", "values": "as above"}]}, "by_thermodynamics": {"about": "Each reactant's most favourable overall reaction by itself or with the film, whatever its rate, among the calculated solids and this network's gases, by rev-vdW-DF2's free energy at 300 °C.", "Co(EtCp)2": {"reaction": "Co(EtCp)2(g) → Co(s) + 19/2 C(s) + 9/2 CH4(g)", "electronic energy, and free energy at 200, 300 and 400 °C with each gas at 1 bar, in eV": {"rev-vdW-DF2": [-5.18, -7.31, -7.7, -8.08], "r²SCAN+rVV10": [-5.29, -7.42, -7.81, -8.19], "optB88-vdW": [-5.34, -7.47, -7.86, -8.23], "RPBE": [-4.39, -6.52, -6.92, -7.29]}, "agreement": "The functionals agree on the sign at 300 °C, where they differ by up to 0.94 eV, or 12% of its mean size."}, "AlH(CH3)2": {"reaction": "4/9 CoAl(s) + AlH(CH3)2(g) → 2/9 Co2Al5(s) + 1/12 Al4C3(s) + 7/4 CH4(g)", "electronic energy, and free energy at 200, 300 and 400 °C with each gas at 1 bar, in eV": {"rev-vdW-DF2": [-1.83, -1.82, -1.85, -1.86], "r²SCAN+rVV10": [-1.96, -1.96, -1.98, -2.0], "optB88-vdW": [-1.71, -1.71, -1.73, -1.74], "RPBE": [-1.72, -1.72, -1.74, -1.76]}, "agreement": "The functionals agree on the sign at 300 °C, where they differ by up to 0.25 eV, or 14% of its mean size."}}, "decomposition_in_the_gas": {"method": "Single points in Gaussian bases in our DFT code, on PBE0-D3(BJ) structures, for the single steps that a search with the learned potential OrbMol-v2 found likeliest. Saddles have transition-state theory's rates, and bonds that break without one a ceiling, from rejoining at every collision. The rates are for 10 Pa of the vapour in 100 Pa of N2, and are forward ones alone, so less is lost where the products rejoin. Surfaces, chains and routes of several steps aren't counted, and can be far faster. Against 5 measured rates of silanes' and aluminium alkyls' eliminations at high pressure, the rates were off by a mean factor of 18.1 in ωB97M-V, 19.8 in PBE0-D3(BJ) and 86.0 in r²SCAN-D4. As free-energy barriers, in ωB97M-V, 8 differences between them of over 0.2 eV (0.68 on average) were 29% off, and 100% had the right sign. So ωB97M-V missed our pass mark (tenfold, with differences under 50% off and 85% right in sign). No transition metal's rate was checked, nor the slowing at low pressure. These rates aren't in the simulation.", "Co(EtCp)2": {"fastest_at_400_°C": "Co(EtCp)2 → Co(cyclo[C(CH2)CHCHCHCH])(EtCp) + CH3", "doubts": ["Some of these results are doubtful; see the notes after them."], "log10 of a ceiling on the calculated channels' forward rate per second at 200, 300 and 400 °C": {"ωB97M-V": [-14.2, -8.6, -4.6], "PBE0-D3(BJ)": [-12.2, -7.0, -3.3], "r²SCAN-D4": [-6.2, -2.0, 0.9], "ωB97M(2)": [-1.8, 1.6, 4.0]}, "notes_on_the_results": {"doubts": ["The energy of Co(EtCp)2 → Co(cyclo[C(CH2)CHCHCHCH])(EtCp) + CH3 by ωB97M(2) lies 40 kJ/mol outside the other functionals' 238 to 310 (all electronic). Either side may be wrong."]}}, "AlH(CH3)2": {"fastest_at_400_°C": "AlH(CH3)2 → AlH(CH3) + CH3", "log10 of a ceiling on the calculated channels' forward rate per second at 200, 300 and 400 °C": {"ωB97M-V": [-20.9, -14.0, -9.5], "PBE0-D3(BJ)": [-19.9, -12.5, -7.8], "r²SCAN-D4": [-18.8, -11.5, -6.9], "ωB97M(2)": [-21.1, -13.9, -9.3], "CCSD(T)": [-20.2, -13.2, -8.7]}, "notes_on_the_results": {"doubts": ["The splitting of Al2H2(CH3)4 or Al3H3(CH3)6 isn't counted as decomposition. In ωB97M-V, under 0.1% of the formula units in 10 Pa are single AlH(CH3)2 at 100 °C, and 99.9% at 400 °C. The total lacks their reactions with each other, and the oligomers' own channels."]}}}}, "simulated_growth": {"about": "Simulated every 25 °C. Growth is the metal's atoms a nm² in the last cycle, and counts from 0.15. It's unlimited, as in chemical vapour deposition, if it's over 30 or if a dose of the precursor by itself still deposits over a quarter as much after 200 to 1,900 s of it, on the shared steps, which lack any traps or routes that this cycle's add. That deposit may then still be changing, by tenfold or more. What one reactant deposits otherwise is named at about that share, and etching is a net loss of the metal. Such rates assume an endless supply of gas. Self-limited growth needn't be saturated, since the cycle may clear the residues that stop a reactant by itself. A window is where growth is self-limited, the metal's share of the deposit is within 9 at.% of the film's, the precursor doesn't go on depositing with its residues, and no foreign solid is named. One is named only if it's favoured at the end of every dose (in unlimited growth, of the precursor's), among the elements and the incomplete set of compounds, nearly all binary, that were calculated. The face also has to hold over one atom a nm² of each of its foreign elements, even if only in whole ligands, so a solid may be favoured within a window too. Of several, the one that gains most for each of its atoms is named, though another may be more stable. All four functionals put every checked deposition from a halide, a carbonyl or RuO4 too far uphill, by about half of its enthalpy's mean size, so a lack of growth, or etching, may be false even where they agree.", "doubt": "The precursor's carbon has no sink in the model's main runs, so any that stays shuts the face, and limits the growth by assumption. A lack of deposition by the precursor alone, or a window's upper end, is therefore no sign that it's stable. In the other limit, if its carbon can also become graphite with no barrier, which may be too easy, the precursor alone first goes on depositing at 550 °C in rev-vdW-DF2. Only bare C atoms and chains become graphite, so any other fragments can jam the face, and delay that by over 100 K.", "rev-vdW-DF2": {"outcomes": {"50 to 150 °C": "no growth of CoAl, with solid C favoured", "175 °C": "no growth of CoAl, with solid C favoured; the co-reactant by itself, from the clean face, goes on depositing its own metal", "200 °C": "the cycles deposit an excess of the co-reactant's metal, with solid C favoured; the co-reactant by itself, from the clean face, goes on depositing its own metal", "225 to 575 °C": "no growth of CoAl, with solid C favoured", "600 to 625 °C": "no growth of CoAl, with solid C favoured; the co-reactant by itself, from the clean face, goes on depositing its own metal", "650 °C": "the cycles deposit an excess of the co-reactant's metal, with solid C favoured; the co-reactant by itself, from the clean face, goes on depositing its own metal"}, "°C": [100, 150, 200, 250, 300, 350, 400], "Co in a cycle": [0, 0, 0, 0, 0, 0, 0], "Al in a cycle": [0, 0, 2.6, 0, 0, 0, 0], "Co from the precursor alone, with no sink for its carbon": [0, 0, 0, 0, 0, 0, 0], "Co from the precursor alone, if its residues can form solids, and its carbon graphite, with no barrier": [0, 0, 0, 0, 0, 0, 0], "atoms from AlH(CH3)2 alone, in one dose after a long exposure of the clean face": [0, 0.093, 2.5, 0.0055, 0, 0, 0], "still_changing_in_the_last_cycle": "125 to 150, 225 to 250 and 525 °C", "C left in broken ligands by its first dose": [18, 23, 23, 23, 23, 23, 22], "at_400_°C_where_the_cycles_give_no_growth": {"left_on_each_nm2": {"Al*": 14, "Al(CH3)*": 8.8, "CCHCHCHC*": 2.7, "CCHCHCC*": 1.9}}}, "r²SCAN+rVV10": {"outcomes": {"50 to 175 °C": "no growth of CoAl, with solid C favoured", "200 °C": "no growth of CoAl, with solid C favoured; the co-reactant by itself, from the clean face, goes on depositing its own metal", "225 to 300 °C": "the cycles deposit an excess of the co-reactant's metal, with solid C favoured; the co-reactant by itself, from the clean face, goes on depositing its own metal", "325 °C": "no growth of CoAl, with solid C favoured; the co-reactant by itself, from the clean face, goes on depositing its own metal", "350 to 625 °C": "no growth of CoAl, with solid C favoured", "650 °C": "no growth of CoAl, with solid C favoured; the co-reactant by itself, from the clean face, goes on depositing its own metal"}, "°C": [100, 150, 200, 250, 300, 350, 400], "Co in a cycle": [0, 0, 0, 0, 0, 0, 0], "Al in a cycle": [0, 0.008, 0.27, 5.5, 54, 0, 0], "Co from the precursor alone, with no sink for its carbon": [0, 0, 0, 0, 0, 0, 0], "Co from the precursor alone, if its residues can form solids, and its carbon graphite, with no barrier": [0, 0.011, 0, 0, 0, 0, 0], "atoms from AlH(CH3)2 alone, in one dose after a long exposure of the clean face": [0, 0, 0.25, 5.5, 70, 0, 0], "C left in broken ligands by its first dose": [17, 19, 22, 23, 23, 23, 22], "at_400_°C_where_the_cycles_give_no_growth": {"left_on_each_nm2": {"Al*": 14, "Al(CH3)*": 8.8, "CCHCHCHC*": 3.7, "CCHCHCC*": 1.4}}}, "optB88-vdW": {"outcomes": {"50 to 175 °C": "no growth of CoAl, with solid C favoured", "200 °C": "no growth of CoAl, with solid C favoured; the co-reactant by itself, from the clean face, goes on depositing its own metal", "225 °C": "the cycles deposit an excess of the co-reactant's metal, with solid C favoured; the co-reactant by itself, from the clean face, goes on depositing its own metal", "250 to 575 °C": "no growth of CoAl, with solid C favoured", "600 to 625 °C": "no growth of CoAl, with solid C favoured; the co-reactant by itself, from the clean face, goes on depositing its own metal", "650 °C": "the cycles deposit an excess of the co-reactant's metal, with solid C favoured; the co-reactant by itself, from the clean face, goes on depositing its own metal"}, "°C": [100, 150, 200, 250, 300, 350, 400], "Co in a cycle": [0, 0, 0, 0, 0, 0, 0], "Al in a cycle": [0, 0, 0.061, 0.23, 0, 0, 0], "Co from the precursor alone, with no sink for its carbon": [0, 0, 0, 0, 0, 0, 0], "Co from the precursor alone, if its residues can form solids, and its carbon graphite, with no barrier": [0, 0, 0, 0, 0, 0, 0], "atoms from AlH(CH3)2 alone, in one dose after a long exposure of the clean face": [0, 0, 0.4, 0.018, 0, 0, 0], "still_changing_in_the_last_cycle": "150, 200 to 275 and 500 to 525 °C", "C left in broken ligands by its first dose": [18, 23, 23, 23, 23, 23, 22], "at_400_°C_where_the_cycles_give_no_growth": {"left_on_each_nm2": {"Al*": 14, "Al(CH3)*": 8.8, "CCHCHCC*": 2.4, "CCHCHCHC*": 1.8}}}, "RPBE": {"outcomes": {"50 to 650 °C": "no growth of CoAl, with solid C favoured"}, "°C": [100, 150, 200, 250, 300, 350, 400], "Co in a cycle": [0, 0, 0, 0, 0, 0, 0], "Al in a cycle": [0, 0, 0, 0, 0.058, 0, 0], "Co from the precursor alone, with no sink for its carbon": [0, 0, 0, 0, 0, 0, 0], "Co from the precursor alone, if its residues can form solids, and its carbon graphite, with no barrier": [0, 0, 0, 0, 0, 0, 0], "still_changing_in_the_last_cycle": "275 to 325, 575 and 650 °C", "C left in broken ligands by its first dose": [0, 0, 0, 0, 0, 0, 0], "at_400_°C_where_the_cycles_give_no_growth": {"left_on_each_nm2": {"Al*": 13, "Al(CH3)*": 7.3, "CCHCHCC*": 2.9, "CCHCHCHC*": 1.0}}}, "rev-vdW-DF2, if every adsorbate crowds every other": {"50 to 75 °C": "no growth of CoAl, with solid C favoured", "100 to 225 °C": "no growth of CoAl", "250 to 300 °C": "no growth of CoAl, with solid C favoured", "325 to 400 °C": "no growth of CoAl, with solid C favoured; the co-reactant by itself, from the clean face, goes on depositing its own metal", "425 to 525 °C": "the cycles deposit an excess of the co-reactant's metal, with solid C favoured; the co-reactant by itself, from the clean face, goes on depositing its own metal", "550 °C": "the cycles deposit an excess of the co-reactant's metal, with solid C favoured", "575 to 650 °C": "no growth of CoAl, with solid C favoured"}}, "one_simulated_cycle": {"about": "Cycle 100 of rev-vdW-DF2's simulation at 400 °C, on each nm². Only the largest amounts are given.", "doses": [{"dose": "Co(EtCp)2", "gases_given_off_less_taken_up": {}, "left_after_its_purge": {"Al*": 14, "Al(CH3)*": 8.8, "CCHCHCHC*": 2.7, "CCHCHCC*": 1.9, "cyclo[C(CC)CCHCHCH]*": 0.28}, "change_in_solids": {}}, {"dose": "AlH(CH3)2", "gases_given_off_less_taken_up": {}, "left_after_its_purge": {"Al*": 14, "Al(CH3)*": 8.8, "CCHCHCHC*": 2.7, "CCHCHCC*": 1.9, "cyclo[C(CC)CCHCHCH]*": 0.28}, "change_in_solids": {}}]}, "simulated_window_up_to_400_°C": {"rev-vdW-DF2": "none", "r²SCAN+rVV10": "none", "optB88-vdW": "none", "RPBE": "none", "agreement": "No functional has one.", "rev-vdW-DF2, if every adsorbate crowds every other": "none"}}